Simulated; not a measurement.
{"material": "amorphous Ti₀.₆Nb₀.₄O₂.₂ on InGaAs₂", "family": "amorphous insulators on silicon, germanium and other cubic channels", "design": {"channel": "InGaAs2", "host": "Ti", "guest": "Nb", "share": 0.4, "nitrogen": 0}, "what": "one cell of amorphous Ti₀.₆Nb₀.₄O₂.₂", "formula": "Nb12Ti18O66", "method": "Quenched from the melt with the learned potential PET-MAD, which also gave the vibrations, and relaxed with its cell in r²SCAN (our DFT code). The gap with vibrations is from one snapshot, so its difference from the gap at rest is noisy. A gap is at Γ. It passes over one filled level for every 20 anions, and up to as many empty ones that are spread over fewer than ten atoms. The optical permittivity is from r²SCAN in VASP.", "check_against_measurements": {"summary": "This method failed its check, against internal photoemission from one group on 12 channels and photoemission from seven groups on silicon. Between channels, a change in the insulator's conduction edge over the channel's valence edge was 0.68 eV off (root mean square), where 0.5 was allowed and predicting no change gives 0.70. A change of insulator was 0.69 eV off for electrons, against 0.64, and 0.87 for holes, against 0.92. Without silica, both were about twice as far off as predicting no change. Against internal photoemission, the conduction edges of insulators other than silica lay 0.5 eV too low on silicon, on average, and 0.5 eV too high on germanium. Barriers for holes were 0.7 eV too high on average, and Al₂O₃'s and HfO₂'s on silicon 0.9 to 2.3 eV too high. Nine of the alloy channels weren't compared, SiGe among them. The channel's gap, which the barrier for electrons subtracts, is unchecked, as are the density, the permittivity and the bonds.", "properties": {}}, "caveats": ["By our own rule, a cell is partly crystallised if its cations' strongest Bragg peak is over half a perfect crystal's. Glassy ones have 0.15 to 0.4 of it, and some lie between.", "The hybrid's gaps of these glasses can miss those of real films by about 2 eV either way. Silica's is 9.9 eV against a measured 8.9 (Afanas'ev and Stesmans, 2000)."], "quench_ps": 14.4, "partly_crystallised": false, "density_g_cm3": 3.309, "optical_permittivity_zz": 3.872, "gap_ev": {"r2scan": 3.311, "hse06": 4.372, "dielectric_dependent_pbe0": 5.211, "dielectric_dependent_pbe0_with_vibrations": 5.092}, "cations": {"Nb": {"anions_around": 5.583, "median_bond_angstrom": 1.943}, "Ti": {"anions_around": 4.778, "median_bond_angstrom": 1.866}}, "largest_force_left_ev_angstrom": 0.017, "structure_from_learned_potential": {"lattice_angstrom": [[11.595, 0.0, 0.0], [0.0, 11.595, 0.0], [0.0, 0.0, 11.595]], "sites_fractional": [["Nb", 0.8547, 0.3143, 0.2213], ["O", 0.1155, 0.2969, 0.9898], ["O", 0.4837, 0.8902, 0.108], ["O", 0.7969, 0.7314, 0.858], ["Nb", 0.0504, 0.2071, 0.8422], ["Ti", 0.6005, 0.5248, 0.2674], ["Ti", 0.7555, 0.4178, 0.4778], ["Ti", 0.0297, 0.0702, 0.3017], ["O", 0.4495, 0.4097, 0.966], ["O", 0.8608, 0.3429, 0.3795], ["O", 0.7685, 0.5214, 0.857], ["Ti", 0.4935, 0.9575, 0.2974], ["O", 0.6599, 0.3227, 0.8482], ["O", 0.7225, 0.8305, 0.4841], ["O", 0.1447, 0.8054, 0.1538], ["Ti", 0.5202, 0.387, 0.8236], ["Ti", 0.2047, 0.132, 0.0605], ["O", 0.3065, 0.7573, 0.9773], ["Nb", 0.8071, 0.5226, 0.0327], ["O", 0.8869, 0.9376, 0.8889], ["O", 0.9586, 0.9022, 0.0894], ["O", 0.9965, 0.3457, 0.7689], ["O", 0.1744, 0.5379, 0.099], ["O", 0.2253, 0.2267, 0.5793], ["O", 0.9862, 0.5942, 0.718], ["Nb", 0.6117, 0.7749, 0.0978], ["O", 0.8073, 0.4412, 0.6289], ["O", 0.889, 0.1843, 0.8972], ["Ti", 0.9178, 0.0335, 0.0001], ["Nb", 0.9064, 0.6007, 0.2769], ["Nb", 0.4612, 0.3134, 0.092], ["O", 0.6141, 0.9836, 0.6527], ["O", 0.9052, 0.9677, 0.2946], ["O", 0.293, 0.0088, 0.0188], ["Nb", 0.5254, 0.0629, 0.7672], ["Nb", 0.7262, 0.2063, 0.9582], ["O", 0.2003, 0.7378, 0.7079], ["Ti", 0.1266, 0.1085, 0.5764], ["O", 0.7901, 0.347, 0.0521], ["O", 0.427, 0.8199, 0.623], ["Ti", 0.1015, 0.4533, 0.9921], ["O", 0.3176, 0.7003, 0.2238], ["O", 0.497, 0.4129, 0.2147], ["O", 0.7449, 0.5078, 0.2055], ["O", 0.6258, 0.7408, 0.6937], ["O", 0.0375, 0.1184, 0.7056], ["Ti", 0.1079, 0.6538, 0.8055], ["O", 0.0735, 0.0855, 0.9636], ["O", 0.9527, 0.4842, 0.9409], ["O", 0.1495, 0.0968, 0.196], ["O", 0.4596, 0.2109, 0.8282], ["O", 0.4094, 0.3817, 0.6987], ["Ti", 0.2309, 0.6868, 0.0997], ["O", 0.1704, 0.5251, 0.8675], ["Ti", 0.6478, 0.1768, 0.3721], ["Nb", 0.8929, 0.4729, 0.7606], ["O", 0.2492, 0.7639, 0.4523], ["O", 0.8452, 0.7628, 0.2798], ["O", 0.5799, 0.2179, 0.0517], ["O", 0.2091, 0.9747, 0.5914], ["O", 0.8641, 0.5534, 0.4168], ["O", 0.5707, 0.6693, 0.2211], ["O", 0.7037, 0.2535, 0.2477], ["O", 0.0992, 0.9138, 0.329], ["O", 0.5533, 0.5384, 0.7994], ["Ti", 0.8921, 0.7938, 0.962], ["O", 0.0471, 0.1249, 0.4435], ["Nb", 0.6415, 0.6716, 0.8352], ["Nb", 0.3385, 0.2396, 0.7029], ["Ti", 0.2376, 0.821, 0.2992], ["O", 0.5485, 0.7687, 0.9343], ["Ti", 0.7601, 0.9006, 0.3503], ["O", 0.749, 0.8287, 0.0566], ["O", 0.6574, 0.0936, 0.8584], ["O", 0.044, 0.6779, 0.2919], ["Ti", 0.3879, 0.8903, 0.9807], ["O", 0.4379, 0.955, 0.8407], ["O", 0.9495, 0.1882, 0.2139], ["Ti", 0.9924, 0.834, 0.2337], ["O", 0.7307, 0.0517, 0.3994], ["O", 0.8903, 0.6521, 0.0843], ["O", 0.9467, 0.4559, 0.1818], ["O", 0.7813, 0.092, 0.0614], ["O", 0.426, 0.117, 0.6401], ["O", 0.5118, 0.9026, 0.4382], ["Nb", 0.2751, 0.8259, 0.5949], ["O", 0.3232, 0.2364, 0.1027], ["O", 0.6364, 0.5066, 0.4161], ["Ti", 0.5923, 0.8534, 0.5731], ["O", 0.6401, 0.8878, 0.2478], ["O", 0.2194, 0.2123, 0.8117], ["O", 0.6679, 0.6126, 0.0201], ["O", 0.3358, 0.9345, 0.2868], ["O", 0.5137, 0.1119, 0.3141], ["O", 0.0394, 0.7358, 0.9143], ["O", 0.6656, 0.2876, 0.4865]]}, "structure_after_r2scan": {"lattice_angstrom": [[11.755, 0.229, 0.058], [0.229, 11.341, 0.331], [0.058, 0.331, 11.429]], "sites_fractional": [["Nb", 0.8501, 0.3054, 0.2261], ["O", 0.1284, 0.2944, 0.9916], ["O", 0.4841, 0.9027, 0.104], ["O", 0.7977, 0.7293, 0.8641], ["Nb", 0.0588, 0.2032, 0.8363], ["Ti", 0.6022, 0.5169, 0.2727], ["Ti", 0.7556, 0.4021, 0.4854], ["Ti", 0.0325, 0.0614, 0.3051], ["O", 0.4485, 0.3921, 0.9994], ["O", 0.8569, 0.3171, 0.3868], ["O", 0.762, 0.5184, 0.8563], ["Ti", 0.4902, 0.9692, 0.2845], ["O", 0.6436, 0.3324, 0.8585], ["O", 0.7147, 0.8195, 0.4803], ["O", 0.1458, 0.8032, 0.1527], ["Ti", 0.4997, 0.3934, 0.8492], ["Ti", 0.2092, 0.1408, 0.0629], ["O", 0.3106, 0.766, 0.9722], ["Nb", 0.807, 0.5198, 0.0321], ["O", 0.8913, 0.9437, 0.8898], ["O", 0.9544, 0.895, 0.0974], ["O", 0.0057, 0.3533, 0.7677], ["O", 0.1689, 0.5403, 0.0888], ["O", 0.2281, 0.2472, 0.5738], ["O", 0.9726, 0.6045, 0.7065], ["Nb", 0.6122, 0.7813, 0.1019], ["O", 0.8064, 0.4264, 0.6364], ["O", 0.8886, 0.1919, 0.894], ["Ti", 0.9201, 0.0348, 0.0033], ["Nb", 0.9067, 0.5885, 0.2776], ["Nb", 0.474, 0.2819, 0.131], ["O", 0.6112, 0.9883, 0.6397], ["O", 0.9082, 0.955, 0.3142], ["O", 0.2933, 0.0153, 0.0088], ["Nb", 0.5336, 0.079, 0.7558], ["Nb", 0.7281, 0.2077, 0.9511], ["O", 0.1935, 0.7487, 0.6995], ["Ti", 0.1399, 0.1227, 0.5701], ["O", 0.7889, 0.3448, 0.0528], ["O", 0.4318, 0.8122, 0.6255], ["Ti", 0.1038, 0.4548, 0.9841], ["O", 0.3213, 0.692, 0.2176], ["O", 0.5005, 0.404, 0.2341], ["O", 0.7475, 0.4986, 0.2103], ["O", 0.6319, 0.7408, 0.6953], ["O", 0.0464, 0.1195, 0.7004], ["Ti", 0.0955, 0.6591, 0.7905], ["O", 0.0735, 0.0862, 0.9666], ["O", 0.9508, 0.4831, 0.9379], ["O", 0.1475, 0.0945, 0.1978], ["O", 0.4537, 0.2188, 0.8283], ["O", 0.3903, 0.4089, 0.7159], ["Ti", 0.2336, 0.6873, 0.0926], ["O", 0.166, 0.5254, 0.8514], ["Ti", 0.6345, 0.1786, 0.3745], ["Nb", 0.8915, 0.4764, 0.7593], ["O", 0.2648, 0.7609, 0.4487], ["O", 0.8431, 0.7542, 0.2802], ["O", 0.5856, 0.2012, 0.0528], ["O", 0.2311, 0.9877, 0.5785], ["O", 0.865, 0.5316, 0.4197], ["O", 0.569, 0.6679, 0.2265], ["O", 0.6934, 0.2608, 0.2509], ["O", 0.1034, 0.9026, 0.3317], ["O", 0.5366, 0.551, 0.8248], ["Ti", 0.8888, 0.7918, 0.9619], ["O", 0.0568, 0.1306, 0.4382], ["Nb", 0.6374, 0.671, 0.8436], ["Nb", 0.3396, 0.2611, 0.6992], ["Ti", 0.2464, 0.8177, 0.2915], ["O", 0.5483, 0.7804, 0.9369], ["Ti", 0.7581, 0.894, 0.3467], ["O", 0.7473, 0.8313, 0.0552], ["O", 0.6655, 0.1033, 0.8422], ["O", 0.0418, 0.6626, 0.2938], ["Ti", 0.3929, 0.8978, 0.972], ["O", 0.4428, 0.9697, 0.8276], ["O", 0.9394, 0.1709, 0.2084], ["Ti", 0.9939, 0.8244, 0.2423], ["O", 0.7177, 0.0477, 0.3914], ["O", 0.8899, 0.6452, 0.0867], ["O", 0.947, 0.441, 0.1874], ["O", 0.7805, 0.0857, 0.0611], ["O", 0.4443, 0.1562, 0.6255], ["O", 0.5058, 0.9195, 0.4323], ["Nb", 0.2838, 0.8284, 0.5883], ["O", 0.3304, 0.2216, 0.1214], ["O", 0.6393, 0.5008, 0.4241], ["Ti", 0.5876, 0.855, 0.571], ["O", 0.636, 0.8889, 0.2444], ["O", 0.2216, 0.2104, 0.8076], ["O", 0.6675, 0.6145, 0.0265], ["O", 0.3375, 0.9365, 0.2742], ["O", 0.5042, 0.1342, 0.2857], ["O", 0.0371, 0.7338, 0.9087], ["O", 0.6621, 0.2745, 0.4954]]}, "run_times": ["r²SCAN and HSE06 on the channel's crystal in our DFT code (8 atoms): 279 s on 16 vCPUs (AMD EPYC).", "melt, quench and vibrations of the glass with PET-MAD, 6 runs (96 atoms): 1,550 to 1,651 s each on 4 vCPUs (AMD EPYC).", "r²SCAN relaxation of the glass in our DFT code, 6 runs (96 atoms): 234 to 542 s each on 16 vCPUs (AMD EPYC).", "levels of the glass in our DFT code, once with HSE06 and twice with dielectric-dependent PBE0, 6 runs (96 atoms): 279 to 1,022 s each on 16 vCPUs (AMD EPYC, Intel Xeon).", "melt and quench of the insulator on the channel with PET-MAD, 10 runs (244 atoms): 596 to 1,836 s each on 16 vCPUs (AMD EPYC, Intel Xeon).", "r²SCAN relaxation of the stack in our DFT code, 10 runs (244 atoms): 278 to 617 s each on 16 vCPUs (AMD EPYC, Intel Xeon)."]}